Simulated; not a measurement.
{"formula": "KNa2CuF8", "space_group": "P-1", "property": "electric field gradients and quadrupole couplings", "method": {"name": "r²SCAN", "program": "dft", "known_error": "In our tests on 74 crystals, none a known magnet or with a U, 83 quadrupole couplings lay typically 10% from the measured ones, but small ones can be far off, and in four salts with nearly degenerate d orbitals Fe's Mössbauer splittings were mostly 1.6 to 3 times too large."}, "notes": ["The gradients are for atoms at rest. Vzz is the tensor's principal value of largest size. A coupling is the size of eQVzz/h, for the isotope's tabulated quadrupole moment Q (Stone, IAEA, INDC(NDS)-0833, 2021). A site's number counts its element's sites in the structure's order.", "The gradients are those of the magnetic state, whose order, uneven filling of the orbitals or slight distortion can give a site a gradient or an asymmetry that the structure's symmetry forbids. Where it makes a site's atoms differ, the largest is given. An NQR line leaves out the hyperfine field of that order, which would split it.", "The remaining notes are on the crystal's structure and ground state.", "r²SCAN can choose the wrong magnetic order, or give one to a crystal that really has none."], "caution": "Some of these results are doubtful; see the notes after them.", "values": {"sites": {"K": {"Vzz_1e21_V_per_m2": 1.47, "asymmetry": 0.34, "isotope": "39K", "quadrupole_coupling_size_MHz": 2.14, "highest_NQR_line_MHz": 1.09}, "Na": {"Vzz_1e21_V_per_m2": -0.97, "asymmetry": 0.85, "isotope": "23Na", "quadrupole_coupling_size_MHz": 2.44, "highest_NQR_line_MHz": 1.36}, "Cu": {"Vzz_1e21_V_per_m2": -11.3, "asymmetry": 0.78, "Vzz_axis": "towards a neighbouring F", "isotope": "63Cu", "quadrupole_coupling_size_MHz": 59.9, "highest_NQR_line_MHz": 32.9}, "F1": {"Vzz_1e21_V_per_m2": 25.5, "asymmetry": 0.04}, "F2": {"Vzz_1e21_V_per_m2": 16.8, "asymmetry": 0.1}, "F3": {"Vzz_1e21_V_per_m2": 25.3, "asymmetry": 0.03}, "F4": {"Vzz_1e21_V_per_m2": 22.4, "asymmetry": 0.09}}}, "structure": {"cell": {"a": 4.602, "b": 5.182, "c": 7.021, "alpha": 87.85, "beta": 70.61, "gamma": 82.38}, "sites": [["K", "1a", 0, 0, 0], ["Na", "2i", 0.3625, 0.4687, 0.3079], ["Cu", "1b", 0, 0, 0.5], ["F", "2i", 0.124, 0.2424, 0.613], ["F", "2i", 0.2132, 0.7284, 0.6087], ["F", "2i", 0.2866, 0.4923, 1.0006], ["F", "2i", 0.3322, 0.0053, 0.2721]], "relaxed_in": "r²SCAN", "starting_structure": "a calculated one from the Alexandria database"}, "ground_state": {"method": "r²SCAN", "program": "dft", "energy_above_hull_meV_per_atom": 46, "magnetic_order": "antiferromagnetic"}, "notes_on_the_results": {"notes": ["By Löwdin's projections, Cu's d orbitals hold 8.72 electrons, and dxy + dx²−y² − (dxz + dyz)/2 − dz² is −0.27, with z along the axis of Vzz. These counts move charge from anions to cations, so they compare only between sites with like neighbours, and to about 0.03 electron. A positive imbalance makes Vzz more positive, but uneven p orbitals, which aren't counted, often outweigh it.", "Where the asymmetry is near 1, Vzz's sign and axis say little.", "The remaining notes are on the crystal's structure and ground state.", "Without a U, the gap in r²SCAN of a compound with moments on an open d shell can be several times too narrow."]}, "run_times": {"this_property": ["r²SCAN single point with electric field gradients (24 atoms, 140 k-points, spin-polarised): 22 s on 16 vCPUs (AMD EPYC).", "r²SCAN single point (24 atoms, 140 k-points, spin-polarised): 59 s on 16 vCPUs (Intel Xeon).", "Together these used 22 vCPU-minutes."]}}